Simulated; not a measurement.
{"formula": "Hf2Rh5P", "space_group": "Pbam", "property": "electric field gradients and quadrupole couplings", "method": {"name": "r²SCAN", "program": "dft", "known_error": "In our tests on 74 crystals, 83 quadrupole couplings of various elements lay typically 10% from the measured ones, and within 25% four times in five, though small ones can be far off."}, "notes": ["The gradients are for atoms at rest. Vzz is the tensor's principal value of largest size. A coupling is the size of eQVzz/h, for the isotope's tabulated quadrupole moment Q (Stone, IAEA, INDC(NDS)-0833, 2021). A site's number counts its element's sites in the structure's order.", "Spin–orbit coupling is left out, which can move the gradients at and beside Hf. In our tests it moved some heavy elements' by next to nothing, and Bi's in Bi₂Se₃ by over half."], "caution": "Some of these results are doubtful; see the notes after them.", "structure": {"cell": {"a": 5.565, "b": 10.717, "c": 3.963}, "sites": [["Hf", "4g", 0.1717, 0.1426, 0], ["Rh", "2b", 0, 0, 0.5], ["Rh", "4g", 0.1784, 0.3993, 0], ["Rh", "4h", 0.0711, 0.7393, 0.5], ["P", "2d", 0, 0.5, 0.5]], "relaxed_in": "r²SCAN", "starting_structure": "a guess, made by putting other elements into a known structure and scaling its cell"}, "values": {"sites": {"Hf": {"Vzz_1e21_V_per_m2": -8.18, "asymmetry": 0.03, "Vzz_axis": "at 49° to its shortest bond (to Rh)", "isotope": "177Hf", "quadrupole_coupling_size_MHz": 667, "highest_NQR_line_MHz": 143}, "Rh1": {"Vzz_1e21_V_per_m2": -7.63, "asymmetry": 0.61}, "Rh2": {"Vzz_1e21_V_per_m2": 1.68, "asymmetry": 0.47}, "Rh3": {"Vzz_1e21_V_per_m2": -6.6, "asymmetry": 0.27}, "P": {"Vzz_1e21_V_per_m2": 4.2, "asymmetry": 0.3}}}, "ground_state": {"method": "r²SCAN", "program": "dft", "energy_above_hull_meV_per_atom": 1, "magnetic_order": "none"}, "notes_on_the_results": {"notes": ["Among the atoms of Hf, Vzz lies along 2 different directions.", "At Rh1, Rh2, Rh3 and P, a coarser mesh of k-points may change the gradient by up to a quarter, or by 0.04 × 10²¹ V/m² where it is small.", "The remaining notes are on the crystal's structure and ground state.", "The ground state's bands, in r²SCAN, touch or overlap only slightly, and that functional can close a real gap."]}, "run_times": {"this_property": ["r²SCAN single point with electric field gradients, 2 runs (16 atoms): 10 s (378 k-points) and 47 s (800 k-points) on 16 vCPUs."]}}